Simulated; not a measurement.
{"formula": "ErAsTe", "space_group": "Pnma", "property": "band gap under pressure", "method": {"name": "r²SCAN, from cells of slightly less and more volume with the shape and atoms relaxed, at 0 K", "program": "our DFT code", "known_error": "In our tests of r²SCAN on nine mostly stiff crystals without moments, the gap's dE/d ln V was on average 1.0 eV from the measured one and its dE/dP 7 meV per GPa, though a soft crystal's error per GPa can be many times that; none of those tests used our PAW files with 4f in the core."}, "notes": ["With 4f held in the core, the band edges are those of the other electrons, and the real crystal may have a 4f level between them.", "The slopes leave out spin–orbit coupling, which can change them.", "The remaining notes are on the crystal's structure and ground state.", "Er is calculated as trivalent, with its 4f electrons held in the core, so their moment and levels are left out. Its PAW file is pslibrary's, regenerated with an added f projector that was set by agreement with VASP.", "The ground state's values with spin–orbit coupling are our DFT code's without it, plus the changes that VASP finds in r²SCAN, since our DFT code can't add it with our PAW files that hold 4f electrons in the core."], "caution": "Some of these results are doubtful; see the notes after them.", "values": {"gap_slope_with_pressure_meV_per_GPa": -0.5, "gap_slope_with_log_volume_eV": 0.04, "least_direct_gap_slope_with_log_volume_eV": -0.47, "hydrostatic_bulk_modulus_GPa": 71.5}, "structure": {"cell": {"a": 7.479, "b": 4.028, "c": 9.842}, "sites": [["Er", "4c", 0.2325, 0.25, 0.1583], ["As", "4c", 0.0969, 0.25, 0.4604], ["Te", "4c", 0.0835, 0.25, 0.851]], "relaxed_in": "r²SCAN", "starting_structure": "a measured one from the Crystallography Open Database"}, "ground_state": {"method": "r²SCAN", "program": "our DFT code", "energy_above_hull_meV_per_atom": 0, "band_gap_eV": 0.36, "band_gap_with_spin_orbit_eV": 0.3, "magnetic_order_without_4f_moments": "none"}, "notes_on_the_results": {"notes": ["With 1% less and more volume (steps of 0.01 in ln V), and the shape and atoms relaxed, the pressure changes by +0.73 and −0.70 GPa, which is a bulk modulus of 71.5 GPa. Each 1% of volume changes a by 0.30%, b by 0.29% and c by 0.41%.", "The r²SCAN gap changes by 0 meV when squeezed and by +1 meV when stretched, so dE/d ln V is 0.04 eV and dE/dP is −0.5 meV per GPa.", "The least direct gap changes by +5 meV when squeezed and by −4 meV when stretched, so its dE/d ln V is −0.47 eV and its dE/dP is 6.6 meV per GPa.", "A slope of under 1 eV in the volume is within the method's error, so even its sign is unsure.", "The remaining notes are on the crystal's structure and ground state.", "Learned potentials relaxed some other structures of this formula and put them higher, and DFT didn't calculate them, so one may still be lower.", "The ground state's band edges weren't searched for again with spin–orbit coupling, so its gap with that may be too wide.", "Without spin–orbit coupling, a narrow gap in r²SCAN of a compound of Sb, Te, Hg or Tl can be too wide as well as too narrow."]}, "run_times": {"this_property": ["Our DFT code, r²SCAN relaxation in a fixed cell, 6 runs (12 atoms, 126 k-points): from 13 s (1 step) to 29 s (4 steps) on 16 vCPUs (AMD EPYC), summing to 2.0 min.", "Our DFT code, r²SCAN single point with band energies, 3 runs (12 atoms, bands at 41 k-points): from 28 s (84 k-points) to 30 s (90 k-points) on 4 vCPUs (AMD EPYC), summing to 87 s.", "Together these used 38 vCPU-minutes."]}}